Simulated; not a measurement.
{"material": "Si₀.₁₅₆₂₅Ge₀.₈₄₃₇₅/Si₀.₇₈₁₂₅Ge₀.₂₁₈₇₅ on Si(001)", "family": "junctions of silicon, germanium and tin", "design": {"substrate": "Si", "face": "001", "first": "Si0.15625Ge0.84375", "second": "Si0.78125Ge0.21875"}, "junction": "Si₀.₁₅₆₂₅Ge₀.₈₄₃₇₅/Si₀.₇₈₁₂₅Ge₀.₂₁₈₇₅ on Si(001)", "substrate": "Si", "face": "001", "method": "VASP. Each layer is strained to the substrate's lattice and relaxed in r²SCAN+rVV10. Its band edges are HSE06's, plus the shift that spin–orbit coupling gives the valence edge in r²SCAN. A superlattice of the two, relaxed in r²SCAN, lines them up. An alloy's conduction edge is the centre of its lowest unfolded valley. Its valence edge comes from the centre of its cell's three top levels, split again by the standard three-band formula, with its parents' calculated splitting under this strain and the cell's own strength of spin–orbit coupling.", "check_against_measurements": {"summary": "Against 19 measured junctions on (001), the barrier for holes missed by 0.10 eV on average, which passed narrowly. Most were measured by only one laboratory each, 17 have pure silicon as one side, and only three differ in tin, by up to 10%. The four barriers for electrons all join silicon to alloys with at most 35% germanium, so those in germanium-rich or tin alloys are unchecked, as are junctions of germanium with its tin alloys, the (110) face and the gaps.", "properties": {"barrier for holes": {"bar": "met", "least_change_taken_as_resolved": "0.2 eV"}, "barrier for electrons": {"bar": "missed, with only four measured junctions against the six needed, though those were 0.05 eV off on average", "least_change_taken_as_resolved": "0.2 eV"}}}, "limits": "The atoms are at rest and the interfaces abrupt. Each layer is taken as coherent and uniform, whether or not it could be grown so. This method's gaps are mostly too small, by up to about 0.3 eV in cubic III–V compounds, 0.5 in cubic II–VI ones and 0.9 in ZnO, so it can close a narrow gap that is really open. Against the centre of the top levels in cells of 256 atoms, in r²SCAN without spin–orbit coupling, an alloy's valence edge was mostly within 0.04 eV, but up to 0.12 too low in alloys of very unlike anions, whose highest, partly localised level lay up to 0.18 above it. The small cell also mixes the valleys, so the conduction edge can lie 0.3 eV above the cell's lowest level, and is then uncertain by about 0.1.", "definition": "A barrier is the step in energy that a carrier meets in passing from the first layer into the second, as the mean of the superlattice's two interfaces. For electrons it is the second layer's conduction edge less the first's, and for holes the first layer's valence edge less the second's.", "barriers_eV": {"HSE06": {"electrons": -0.252, "holes": 0.606}, "HSE06 with spin–orbit coupling": {"electrons": -0.252, "holes": 0.656}}, "alignment_as_calculated": "of type II, with electrons in the second layer and holes in the first, whose edges lie 0.30 eV apart", "first_layer": {"material": "Si0.15625Ge0.84375", "cell": "one special quasirandom structure of 32 atoms", "unstrained_a_by_Vegards_law_A": 5.616, "mean_strain_in_plane_percent": -3.28, "strain_along_growth_axis_percent": 2.27, "mean_tensile_stress_in_plane_GPa": -5.4, "mean_bond_lengths_A": {"Ge–Ge": 2.41, "Si–Ge": 2.371, "Si–Si": 2.335}, "band_gap_eV": {"HSE06": 0.638, "HSE06 with spin–orbit coupling": 0.552}, "HSE06_valleys_above_conduction_edge_eV": {"Δ": [0.0, 0.0, 0.52], "X": [0.15, 0.15, 0.64], "L": [0.25, 0.28, 0.27, 0.28], "Γ": [1.01]}, "splitting_of_top_two_valence_bands_from_its_parents_under_this_strain_eV": 0.139, "small_cells_own_highest_level_above_the_valence_edge_eV": 0.002, "structure_before_relaxing": {"cell_A": [[7.682, 0.0, 0.0], [0.0, 7.682, 0.0], [0.0, 0.0, 11.589]], "symbols": ["Si", "Ge", "Ge", "Ge", "Si", "Ge", "Ge", "Ge", "Ge", "Ge", "Ge", "Ge", "Si", "Ge", "Ge", "Ge", "Ge", "Ge", "Si", "Si", "Ge", "Ge", "Ge", "Ge", "Ge", "Ge", "Ge", "Ge", "Ge", "Ge", "Ge", "Ge"], "positions_A": [[0.0, 0.0, 0.724], [1.92, 0.0, 2.173], [1.92, 1.92, 3.622], [0.0, 1.92, 5.07], [0.0, 0.0, 6.519], [1.92, 0.0, 7.968], [1.92, 1.92, 9.416], [0.0, 1.92, 10.865], [0.0, 3.841, 0.724], [1.92, 3.841, 2.173], [1.92, 5.762, 3.622], [0.0, 5.762, 5.07], [0.0, 3.841, 6.519], [1.92, 3.841, 7.968], [1.92, 5.762, 9.416], [0.0, 5.762, 10.865], [3.841, 0.0, 0.724], [5.762, 0.0, 2.173], [5.762, 1.92, 3.622], [3.841, 1.92, 5.07], [3.841, 0.0, 6.519], [5.762, 0.0, 7.968], [5.762, 1.92, 9.416], [3.841, 1.92, 10.865], [3.841, 3.841, 0.724], [5.762, 3.841, 2.173], [5.762, 5.762, 3.622], [3.841, 5.762, 5.07], [3.841, 3.841, 6.519], [5.762, 3.841, 7.968], [5.762, 5.762, 9.416], [3.841, 5.762, 10.865]]}, "structure_after_relaxing": {"cell_A": [[7.682, 0.0, 0.0], [0.0, 7.682, 0.0], [0.0, 0.0, 11.487]], "symbols": ["Si", "Ge", "Ge", "Ge", "Si", "Ge", "Ge", "Ge", "Ge", "Ge", "Ge", "Ge", "Si", "Ge", "Ge", "Ge", "Ge", "Ge", "Si", "Si", "Ge", "Ge", "Ge", "Ge", "Ge", "Ge", "Ge", "Ge", "Ge", "Ge", "Ge", "Ge"], "positions_A": [[-0.006, 0.009, 0.728], [1.891, 0.005, 2.142], [1.933, 1.916, 3.617], [-0.028, 1.92, 5.049], [-0.003, 0.005, 6.457], [1.899, 0.008, 7.864], [1.91, 1.917, 9.328], [-0.0, 1.894, 10.79], [-0.005, 3.833, 0.728], [1.918, 3.837, 2.166], [1.907, 5.767, 3.595], [-0.0, 5.762, 5.073], [-0.003, 3.836, 6.456], [1.895, 3.833, 7.869], [1.914, 5.765, 9.322], [-0.005, 5.789, 10.796], [3.845, 0.003, 0.726], [5.79, 0.032, 2.166], [5.75, 1.915, 3.617], [3.865, 1.915, 4.995], [3.845, 0.031, 6.433], [5.784, 0.004, 7.87], [5.773, 1.917, 9.327], [3.841, 1.921, 10.758], [3.846, 3.838, 0.726], [5.764, 3.809, 2.19], [5.775, 5.766, 3.594], [3.841, 5.766, 5.018], [3.845, 3.809, 6.431], [5.789, 3.837, 7.875], [5.769, 5.765, 9.321], [3.846, 5.761, 10.763]]}}, "second_layer": {"material": "Si0.78125Ge0.21875", "cell": "one special quasirandom structure of 32 atoms", "unstrained_a_by_Vegards_law_A": 5.48, "mean_strain_in_plane_percent": -0.88, "strain_along_growth_axis_percent": 0.46, "mean_tensile_stress_in_plane_GPa": -1.4, "mean_bond_lengths_A": {"Ge–Ge": 2.423, "Si–Ge": 2.381, "Si–Si": 2.348}, "band_gap_eV": {"HSE06": 0.992, "HSE06 with spin–orbit coupling": 0.956}, "HSE06_valleys_above_conduction_edge_eV": {"Δ": [0.0, 0.0, 0.11], "X": [0.1, 0.13, 0.2], "L": [0.89, 0.89, 0.89, 0.9], "Γ": [2.12]}, "splitting_of_top_two_valence_bands_from_its_parents_under_this_strain_eV": 0.049, "small_cells_own_highest_level_above_the_valence_edge_eV": -0.003, "structure_before_relaxing": {"cell_A": [[7.682, 0.0, 0.0], [0.0, 7.682, 0.0], [0.0, 0.0, 11.051]], "symbols": ["Si", "Si", "Si", "Si", "Si", "Si", "Si", "Si", "Si", "Si", "Ge", "Si", "Si", "Si", "Ge", "Si", "Si", "Si", "Si", "Si", "Si", "Si", "Si", "Ge", "Ge", "Si", "Si", "Si", "Ge", "Ge", "Ge", "Si"], "positions_A": [[0.0, 0.0, 0.691], [1.92, 0.0, 2.072], [1.92, 1.92, 3.453], [0.0, 1.92, 4.835], [0.0, 0.0, 6.216], [1.92, 0.0, 7.598], [1.92, 1.92, 8.979], [0.0, 1.92, 10.36], [0.0, 3.841, 0.691], [1.92, 3.841, 2.072], [1.92, 5.762, 3.453], [0.0, 5.762, 4.835], [0.0, 3.841, 6.216], [1.92, 3.841, 7.598], [1.92, 5.762, 8.979], [0.0, 5.762, 10.36], [3.841, 0.0, 0.691], [5.762, 0.0, 2.072], [5.762, 1.92, 3.453], [3.841, 1.92, 4.835], [3.841, 0.0, 6.216], [5.762, 0.0, 7.598], [5.762, 1.92, 8.979], [3.841, 1.92, 10.36], [3.841, 3.841, 0.691], [5.762, 3.841, 2.072], [5.762, 5.762, 3.453], [3.841, 5.762, 4.835], [3.841, 3.841, 6.216], [5.762, 3.841, 7.598], [5.762, 5.762, 8.979], [3.841, 5.762, 10.36]]}, "structure_after_relaxing": {"cell_A": [[7.682, 0.0, 0.0], [0.0, 7.682, 0.0], [0.0, 0.0, 11.011]], "symbols": ["Si", "Si", "Si", "Si", "Si", "Si", "Si", "Si", "Si", "Si", "Ge", "Si", "Si", "Si", "Ge", "Si", "Si", "Si", "Si", "Si", "Si", "Si", "Si", "Ge", "Ge", "Si", "Si", "Si", "Ge", "Ge", "Ge", "Si"], "positions_A": [[0.0, 0.01, 0.698], [1.913, 0.023, 2.05], [1.914, 1.909, 3.435], [0.003, 1.913, 4.807], [-0.003, 0.007, 6.183], [1.913, 0.02, 7.54], [1.888, 1.913, 8.923], [0.0, 1.912, 10.326], [-0.004, 3.83, 0.694], [1.893, 3.816, 2.075], [1.911, 5.771, 3.441], [-0.019, 5.769, 4.837], [0.021, 3.836, 6.164], [1.893, 3.822, 7.564], [1.913, 5.768, 8.947], [0.004, 5.768, 10.373], [3.84, -0.013, 0.718], [5.769, 0.0, 2.07], [5.769, 1.913, 3.441], [3.839, 1.894, 4.781], [3.844, 0.011, 6.187], [5.769, 0.025, 7.545], [5.792, 1.89, 8.945], [3.84, 1.89, 10.298], [3.844, 3.853, 0.714], [5.789, 3.84, 2.095], [5.773, 5.768, 3.447], [3.862, 5.789, 4.812], [3.82, 3.832, 6.168], [5.79, 3.819, 7.572], [5.768, 5.797, 8.971], [3.835, 5.787, 10.349]]}}, "superlattice_before_relaxing": {"cell_A": [[7.682, 0.0, 0.0], [0.0, 7.682, 0.0], [0.0, 0.0, 33.746]], "symbols": ["Si", "Ge", "Ge", "Ge", "Si", "Ge", "Ge", "Ge", "Ge", "Ge", "Ge", "Ge", "Si", "Ge", "Ge", "Ge", "Ge", "Ge", "Si", "Si", "Ge", "Ge", "Ge", "Ge", "Ge", "Ge", "Ge", "Ge", "Ge", "Ge", "Ge", "Ge", "Si", "Ge", "Ge", "Ge", "Ge", "Ge", "Ge", "Ge", "Ge", "Ge", "Si", "Si", "Ge", "Ge", "Ge", "Ge", "Si", "Si", "Si", "Si", "Si", "Si", "Si", "Si", "Si", "Si", "Ge", "Si", "Si", "Si", "Ge", "Si", "Si", "Si", "Si", "Si", "Si", "Si", "Si", "Ge", "Ge", "Si", "Si", "Si", "Ge", "Ge", "Ge", "Si", "Si", "Si", "Si", "Si", "Si", "Si", "Ge", "Si", "Si", "Si", "Si", "Si", "Ge", "Si", "Si", "Si"], "positions_A": [[7.676, 0.009, 0.728], [1.891, 0.005, 2.142], [1.933, 1.916, 3.617], [7.654, 1.92, 5.049], [7.679, 0.005, 6.457], [1.899, 0.008, 7.864], [1.91, 1.917, 9.328], [7.682, 1.894, 10.79], [7.677, 3.833, 0.728], [1.918, 3.837, 2.166], [1.907, 5.767, 3.595], [7.682, 5.762, 5.073], [7.679, 3.836, 6.456], [1.895, 3.833, 7.869], [1.914, 5.765, 9.322], [7.677, 5.789, 10.796], [3.845, 0.003, 0.726], [5.79, 0.032, 2.166], [5.75, 1.915, 3.617], [3.865, 1.915, 4.995], [3.845, 0.031, 6.433], [5.784, 0.004, 7.87], [5.773, 1.917, 9.327], [3.841, 1.921, 10.758], [3.846, 3.838, 0.726], [5.764, 3.809, 2.19], [5.775, 5.766, 3.594], [3.841, 5.766, 5.018], [3.845, 3.809, 6.431], [5.789, 3.837, 7.875], [5.769, 5.765, 9.321], [3.846, 5.761, 10.763], [7.676, 0.009, 12.215], [1.891, 0.005, 13.629], [1.933, 1.916, 15.104], [7.654, 1.92, 16.536], [7.677, 3.833, 12.215], [1.918, 3.837, 13.653], [1.907, 5.767, 15.082], [7.682, 5.762, 16.56], [3.845, 0.003, 12.212], [5.79, 0.032, 13.653], [5.75, 1.915, 15.103], [3.865, 1.915, 16.482], [3.846, 3.838, 12.213], [5.764, 3.809, 13.677], [5.775, 5.766, 15.081], [3.841, 5.766, 16.505], [0.0, 0.01, 17.928], [1.913, 0.023, 19.28], [1.914, 1.909, 20.666], [0.003, 1.913, 22.037], [7.679, 0.007, 23.414], [1.913, 0.02, 24.77], [1.888, 1.913, 26.153], [0.0, 1.912, 27.556], [7.678, 3.83, 17.925], [1.893, 3.816, 19.305], [1.911, 5.771, 20.671], [7.663, 5.769, 22.067], [0.021, 3.836, 23.394], [1.893, 3.822, 24.794], [1.913, 5.768, 26.177], [0.004, 5.768, 27.604], [3.84, 7.669, 17.948], [5.769, 0.0, 19.3], [5.769, 1.913, 20.671], [3.839, 1.894, 22.012], [3.844, 0.011, 23.418], [5.769, 0.025, 24.775], [5.792, 1.89, 26.176], [3.84, 1.89, 27.528], [3.844, 3.853, 17.944], [5.789, 3.84, 19.326], [5.773, 5.768, 20.677], [3.862, 5.789, 22.043], [3.82, 3.832, 23.398], [5.79, 3.819, 24.803], [5.768, 5.797, 26.201], [3.835, 5.787, 27.58], [0.0, 0.01, 28.939], [1.913, 0.023, 30.291], [1.914, 1.909, 31.676], [0.003, 1.913, 33.048], [7.678, 3.83, 28.935], [1.893, 3.816, 30.315], [1.911, 5.771, 31.682], [7.663, 5.769, 33.077], [3.84, 7.669, 28.959], [5.769, 0.0, 30.311], [5.769, 1.913, 31.681], [3.839, 1.894, 33.022], [3.844, 3.853, 28.955], [5.789, 3.84, 30.336], [5.773, 5.768, 31.688], [3.862, 5.789, 33.053]]}, "superlattice_after_relaxing": {"cell_A": [[7.682, 0.0, 0.0], [0.0, 7.682, 0.0], [0.0, 0.0, 33.746]], "symbols": ["Si", "Ge", "Ge", "Ge", "Si", "Ge", "Ge", "Ge", "Ge", "Ge", "Ge", "Ge", "Si", "Ge", "Ge", "Ge", "Ge", "Ge", "Si", "Si", "Ge", "Ge", "Ge", "Ge", "Ge", "Ge", "Ge", "Ge", "Ge", "Ge", "Ge", "Ge", "Si", "Ge", "Ge", "Ge", "Ge", "Ge", "Ge", "Ge", "Ge", "Ge", "Si", "Si", "Ge", "Ge", "Ge", "Ge", "Si", "Si", "Si", "Si", "Si", "Si", "Si", "Si", "Si", "Si", "Ge", "Si", "Si", "Si", "Ge", "Si", "Si", "Si", "Si", "Si", "Si", "Si", "Si", "Ge", "Ge", "Si", "Si", "Si", "Ge", "Ge", "Ge", "Si", "Si", "Si", "Si", "Si", "Si", "Si", "Ge", "Si", "Si", "Si", "Si", "Si", "Ge", "Si", "Si", "Si"], "positions_A": [[7.669, 0.017, 0.708], [1.893, 0.007, 2.117], [1.934, 1.916, 3.597], [7.658, 1.92, 5.036], [7.68, 0.004, 6.444], [1.897, 0.007, 7.856], [1.907, 1.918, 9.322], [7.682, 1.896, 10.794], [7.669, 3.823, 0.696], [1.918, 3.835, 2.137], [1.906, 5.766, 3.571], [7.682, 5.762, 5.055], [7.68, 3.837, 6.443], [1.893, 3.834, 7.86], [1.911, 5.764, 9.317], [7.678, 5.786, 10.799], [3.851, 0.008, 0.694], [5.786, 0.04, 2.154], [5.748, 1.915, 3.611], [3.862, 1.916, 4.985], [3.844, 0.03, 6.421], [5.785, 0.003, 7.86], [5.774, 1.918, 9.322], [3.841, 1.92, 10.755], [3.853, 3.832, 0.695], [5.763, 3.8, 2.175], [5.775, 5.765, 3.573], [3.84, 5.765, 5.0], [3.844, 3.81, 6.42], [5.789, 3.837, 7.864], [5.77, 5.764, 9.316], [3.844, 5.761, 10.76], [7.677, 0.008, 12.218], [1.89, 0.005, 13.636], [1.938, 1.911, 15.121], [7.645, 1.923, 16.534], [7.677, 3.834, 12.23], [1.926, 3.836, 13.67], [1.911, 5.771, 15.1], [7.68, 5.759, 16.57], [3.843, 0.002, 12.213], [5.789, 0.028, 13.654], [5.744, 1.91, 15.105], [3.874, 1.888, 16.504], [3.844, 3.838, 12.213], [5.755, 3.811, 13.688], [5.77, 5.769, 15.095], [3.843, 5.796, 16.537], [-0.011, 0.011, 17.946], [1.921, 0.036, 19.267], [1.916, 1.908, 20.672], [0.006, 1.913, 22.044], [7.682, 0.003, 23.414], [1.912, 0.019, 24.775], [1.887, 1.913, 26.157], [0.003, 1.909, 27.563], [7.673, 3.83, 17.962], [1.906, 3.807, 19.303], [1.924, 5.776, 20.656], [7.668, 5.77, 22.055], [0.024, 3.84, 23.393], [1.892, 3.823, 24.8], [1.912, 5.769, 26.184], [0.006, 5.771, 27.612], [3.855, 7.718, 17.932], [5.764, 0.005, 19.312], [5.769, 1.914, 20.685], [3.838, 1.892, 22.021], [3.843, 0.012, 23.427], [5.771, 0.024, 24.779], [5.795, 1.889, 26.181], [3.839, 1.891, 27.534], [3.852, 3.805, 17.923], [5.778, 3.838, 19.338], [5.761, 5.77, 20.683], [3.859, 5.792, 22.052], [3.818, 3.832, 23.405], [5.794, 3.82, 24.806], [5.769, 5.799, 26.209], [3.834, 5.786, 27.587], [0.004, 0.01, 28.952], [1.918, 0.021, 30.309], [1.913, 1.914, 31.689], [-0.004, 1.889, 33.05], [7.68, 3.829, 28.936], [1.885, 3.818, 30.326], [1.905, 5.766, 31.706], [7.648, 5.791, 33.099], [3.837, 7.668, 28.964], [5.764, 0.0, 30.312], [5.768, 1.911, 31.682], [3.843, 1.921, 33.027], [3.843, 3.854, 28.968], [5.797, 3.839, 30.339], [5.777, 5.769, 31.687], [3.874, 5.76, 33.054]]}, "run_times": ["r²SCAN+rVV10 relaxation of a strained layer in VASP, 2 runs (32 atoms): 1,111 to 1,650 s each on 16 vCPUs (AMD EPYC).", "r²SCAN and HSE06 levels of a strained layer in VASP, 2 runs (32 atoms): 829 to 3,094 s each on 16 vCPUs (AMD EPYC, Intel Xeon).", "r²SCAN levels of a strained layer, without and with spin–orbit coupling, in VASP, 2 runs (32 atoms): 353 to 943 s each on 16 vCPUs (AMD EPYC, Intel Xeon).", "r²SCAN relaxation of the superlattice in VASP (96 atoms): 887 s on 60 vCPUs (AMD EPYC)."]}